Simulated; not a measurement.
{"formula": "Nb3SeS3", "space_group": "P6_3/m", "property": "Bader charges", "method": {"name": "r²SCAN, with Bader's analysis of the density", "program": "our DFT code", "known_error": "In our tests on over 100 crystals, our DFT code's and VASP's mean charges of an element differed by 0.01 e in the median, and by about 0.3 e at most, in perchlorates, where our DFT code's match a calculation with all the electrons."}, "notes": ["A Bader charge is not an oxidation state: in a salt it's usually smaller, and in an alloy it also counts how the atoms share the space.", "Our own script averages the atoms' charges, and gives any maximum of the density on a bond between two like atoms of a non-metal or metalloid to those atoms.", "Electrons between the atoms, as in an electride, count as an atom's unless the density has a maximum there."], "values": {"mean_charges_e": {"Nb": 1.38, "Se": -1.11, "S": -1.02}, "mean_basin_volumes_Å3": {"Nb": 13.6, "Se": 21.1, "S": 24.4}}, "structure": {"cell": {"a": 9.824, "c": 3.442}, "sites": [["Nb", "6h", 0.4799, 0.104, 0.25], ["Se", "2c", "1/3", "2/3", 0.25], ["S", "6h", 0.3517, 0.2891, 0.25]], "relaxed_in": "r²SCAN", "starting_structure": "a calculated one, made by putting other elements into a structure from the Materials Project or the Crystallography Open Database and relaxing it with the learned potential PET-OMat"}, "ground_state": {"method": "r²SCAN", "program": "our DFT code", "energy_above_hull_meV_per_atom": 38, "magnetic_order": "none"}, "notes_on_the_results": {"notes": ["The basins leave out 6% of the cell, where the density is under 0.001 electrons per bohr³."]}, "run_times": {"this_property": ["Our DFT code, r²SCAN single point with Bader charges (14 atoms, 350 k-points): 11 s on 16 vCPUs (AMD EPYC)."]}}